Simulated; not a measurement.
{"formula": "C5H10F2N2", "space_group": "C2/c", "property": "refractive index and optical absorption", "method": {"name": "r²SCAN+rVV10 by independent particles, moved to HSE06's gap, without excitons, local fields, phonons or spin–orbit coupling", "program": "dft", "known_error": "In our tests on three crystals of molecules or rare-gas atoms the refractive index was 6 to 9% too high, partly because their relaxed cells are denser than the measured ones."}, "notes": ["The onsets rest on HSE06's gap, which is too narrow in such crystals, and leave out excitons, which lower a real edge and so take back much of that error, or reverse it. In our two tests, that gap lay 0.3 and 0.4 eV above the measured edge of absorption.", "Coordinates of k are in the reciprocal axes of the conventional cell.", "The remaining notes are on the crystal's structure and ground state.", "In a crystal of molecules, the gap in r²SCAN+rVV10 was typically 35 to 45% narrower than by G₀W₀ in our tests."], "values": {"refractive_index_at_long_wavelengths": 1.55, "electronic_permittivity": 2.4, "refractive_index_at_589_nm": 1.56, "refractive_index_at_589_nm_by_polarisation": {"at 36° from a": 1.54, "along b": 1.57, "at 43° from c": 1.57}, "birefringence_at_long_wavelengths": 0.035, "birefringence_at_589_nm": 0.036, "abbe_number": 74, "onset_of_direct_absorption_at_1_per_μm_eV": 6.97, "onset_above_band_gap_eV": 0.17, "onset_of_direct_absorption_at_10_per_μm_eV": 7.77, "direct_absorption_at_589_nm_per_μm": 0, "efficiency_of_an_ideal_solar_cell_0.5_μm_thick_by_direct_absorption_percent": 0.0}, "structure": {"cell": {"a": 10.07, "b": 5.993, "c": 10.168, "beta": 96.78}, "sites": [["C", "4e", 0, 0.0632, 0.25], ["C", "8f", 0.0561, 0.3004, 0.8068], ["C", "8f", 0.2009, 0.0119, 0.4047], ["H", "8f", 0.0168, 0.3272, 0.902], ["H", "8f", 0.1338, 0.4232, 0.7959], ["H", "8f", 0.1571, 0.0172, 0.4984], ["H", "8f", 0.2111, 0.4051, 0.0839], ["H", "8f", 0.2322, 0.1796, 0.3801], ["N", "8f", 0.1079, 0.0735, 0.7964], ["F", "8f", 0.0357, 0.2142, 0.1546]], "relaxed_in": "r²SCAN+rVV10", "starting_structure": "a measured one from the Crystallography Open Database"}, "ground_state": {"method": "r²SCAN+rVV10", "program": "dft", "energy_above_hull_meV_per_atom": 262, "magnetic_order": "none"}, "notes_on_the_results": {"notes": ["Every transition is moved up by 1.13 eV, which makes the least direct gap 6.82 eV, as in HSE06. That is also its band gap, to within 0.02 eV.", "The transition across r²SCAN+rVV10's least direct gap, at a point near k = (0.19, 0.02, 0.21), is forbidden or nearly so: its Kane energy 2|p|²/m is under 0.01 eV. The first transition at that point whose mean Kane energy is 1 eV or more lies 0.45 eV higher.", "Some polarisation reaches 1 per μm at 6.90 eV, and at 7.22 eV all of them do, a spread of 0.32 eV. The first polarisation lies at 7° from c and the last along b, 90° apart.", "Up to 14 eV, the mean ε₂, smoothed by 0.1 eV, has peaks of 0.97 at 8.2 eV and 1.3 at 10.4 eV.", "The remaining notes are on the crystal's structure and ground state.", "Its volume ends 7% smaller than in the measured structure from which it began. The calculation leaves out thermal and zero-point expansion."]}, "run_times": {"this_property": ["HSE06 single point with band energies (38 atoms, 24 k-points, bands at 4 k-points): 17 s on 16 vCPUs (AMD EPYC).", "r²SCAN+rVV10 single point with independent-particle optics (38 atoms, 64 k-points, 141 bands, k·p interpolation between the k-points): 28 s on 16 vCPUs (AMD EPYC).", "r²SCAN+rVV10 single point with independent-particle optics (38 atoms, 64 k-points, 1 k-point for the optics, 62 empty bands): 15 s on 16 vCPUs (AMD EPYC).", "Together these used 16 vCPU-minutes."]}}